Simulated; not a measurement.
{"material": "amorphous Hf₅₈Ge₃₀Si₁₂ oxide", "nominal_atomic_percent": {"Ge": 10.0, "Hf": 19.33, "O": 66.67, "Si": 4.0}, "how_its_cells_were_made": "The learned potential PET-MAD-S 1.6 cooled 6 melts of about 100 atoms (starting temperature 3800 to 4400 K) at 83 to 98 K/ps, with its pressure corrected to DFT's, to 45% of their starting temperature, and then to 300 K in a few ps. VASP, in r²SCAN+rVV10 without spin, then relaxed each glass's atoms and volume at 0 K. Springs kept the hot anions from pairing. So fast a quench leaves more disorder than a real glass has, and the composition may really crystallise or unmix.", "cell": "Number 6 of 6. One cell's values scatter about the glass's.", "atoms_in_the_cell": {"Ge": 10, "Hf": 20, "O": 68, "Si": 4}, "structure": {"method": "A learned potential's quench, last relaxed in r²SCAN+rVV10 by our DFT code.", "cubic_cell_side_angstrom": 11.014, "positions_angstrom": {"Ge": [[0.97, 2.6, 4.92], [0.57, 6.34, 10.24], [4.42, 6.99, 10.16], [9.96, 4.47, 0.88], [9.97, 0.52, 7.33], [5.76, 7.24, 6.22], [2.99, 8.93, 4.15], [5.92, 8.41, 1.21], [1.03, 1.8, 9.0], [8.33, 8.7, 4.59]], "Hf": [[6.96, 0.54, 0.49], [0.73, 8.99, 1.43], [2.91, 5.4, 5.1], [9.9, 0.27, 3.07], [2.78, 4.59, 8.31], [4.66, 2.46, 2.22], [7.86, 5.91, 8.75], [2.26, 5.2, 1.42], [5.15, 1.73, 8.95], [2.61, 0.04, 6.99], [2.53, 7.83, 7.34], [5.44, 5.57, 3.25], [5.57, 4.36, 10.8], [3.28, 10.53, 10.39], [10.06, 8.16, 7.78], [5.92, 10.94, 3.71], [1.41, 1.77, 1.47], [9.45, 4.5, 6.13], [4.42, 2.36, 5.56], [8.65, 2.8, 9.51]], "O": [[5.38, 7.35, 2.42], [1.97, 5.87, 6.91], [7.41, 4.38, 10.11], [7.97, 3.4, 5.47], [0.5, 4.09, 1.58], [8.67, 7.76, 9.38], [1.03, 6.85, 0.88], [2.84, 1.1, 9.13], [9.55, 10.04, 8.1], [9.7, 8.66, 5.7], [7.41, 7.73, 0.63], [2.88, 3.27, 1.63], [5.33, 2.35, 0.13], [0.63, 7.45, 8.9], [9.36, 6.36, 7.26], [0.74, 8.82, 6.71], [4.23, 1.18, 3.79], [0.32, 11.01, 1.67], [4.6, 9.55, 4.3], [4.5, 8.13, 6.98], [10.7, 2.97, 6.03], [4.64, 3.7, 4.01], [1.76, 9.39, 10.89], [9.28, 2.98, 0.35], [6.12, 2.65, 7.26], [4.37, 0.9, 7.12], [2.89, 9.6, 8.35], [3.31, 6.68, 8.89], [4.9, 6.15, 5.14], [10.17, 1.75, 8.71], [6.32, 1.34, 2.32], [10.03, 5.49, 10.39], [5.97, 6.3, 9.82], [10.88, 9.48, 3.66], [5.2, 0.02, 10.06], [8.71, 4.13, 8.03], [2.58, 7.53, 5.17], [0.82, 1.98, 10.69], [0.83, 0.5, 7.75], [8.05, 10.32, 3.97], [1.61, 4.1, 4.38], [8.96, 5.41, 1.91], [5.74, 4.23, 1.77], [7.17, 1.56, 9.62], [8.37, 1.2, 6.94], [0.31, 1.81, 3.45], [6.36, 1.32, 5.17], [8.72, 7.65, 3.27], [4.01, 5.73, 0.35], [1.42, 3.25, 8.15], [3.67, 4.02, 6.49], [2.34, 1.75, 5.66], [6.02, 10.05, 1.75], [9.95, 8.61, 0.54], [7.84, 10.03, 10.6], [9.82, 5.52, 4.47], [3.06, 0.72, 1.04], [6.88, 8.38, 5.49], [10.52, 0.1, 5.6], [3.21, 5.78, 3.05], [2.38, 8.75, 2.58], [1.75, 5.04, 10.17], [6.66, 6.17, 7.25], [7.27, 5.62, 3.91], [4.59, 8.54, 10.94], [1.95, 10.09, 5.14], [4.4, 3.69, 9.2], [8.67, 0.61, 1.65]], "Si": [[8.53, 8.6, 10.82], [8.73, 6.02, 3.39], [0.17, 9.59, 5.3], [7.3, 2.15, 6.23]]}}, "density": {"method": "The volume that VASP's r²SCAN+rVV10 gave after the learned potential's quench.", "known_error": "It was 4% from the measured density (root mean square) in 45 oxide glasses and dense films.", "g_per_cm3": 6.83}, "thermal_conductivity": {"method": "Calculated by the harmonic theory of Allen and Feldman, in r²SCAN+rVV10 without spin, by our plane-wave PAW DFT code. That relaxed the cell's atoms again at its volume, to 0.003 eV/Å, and found its force constants by perturbation theory, at 500 eV and Γ. They were interpolated to 4×4×4 wavevectors, with the long-ranged forces of the Born charges. A mode's diffusivity sums its couplings to the others by the heat flux, and we gave that sum's delta function a Gaussian's standard deviation of 1.1 meV, which is four spacings of the lower half of the modes. The modes have Bose–Einstein statistics, and the structure is frozen at every temperature. Anharmonicity, the long free paths of sound waves, any electrons' heat and a film's interfaces are left out.", "known_error": "It usually reads low, and it failed its check on films. For about 55 bulk oxide glasses at room temperature, it gave a median 0.8 of the measured value, and 0.65 to 1.1 for eight in ten. About a quarter of those were measured as diffusivities, which we multiplied by our own heat capacities. For 19 oxide and nitride films the median was 0.8 too, but that range was 0.5 to 1.6, and it predicted the changes between one laboratory's films no better than assuming none. In–Zn and In–Ga–Zn oxides read 0.45 to 0.75, and no oxide of Hf or Zr could be checked. Other temperatures are nearly unchecked, and the cold values can be much lower still, as Si₃N₄'s was at 100 K.", "at_300_k_w_per_m_k": 0.692, "along_x_y_and_z_at_300_k_w_per_m_k": [0.702, 0.677, 0.696], "by_temperature_w_per_m_k": {"100 K": 0.372, "150 K": 0.493, "200 K": 0.581, "250 K": 0.645, "300 K": 0.692, "400 K": 0.753, "500 K": 0.788, "600 K": 0.81}}, "dielectric_response": {"method": "Perturbation theory in r²SCAN+rVV10 by our DFT code, on a shifted 2×2×2 mesh, with the ions' part from the harmonic modes at Γ. One soft mode can dominate that part in a cell.", "known_error": "These weren't themselves checked against measurements. In 356 oxide cells both constants were a median 2% above those of a method in VASP, whose static constant erred by about 25% against measured oxides. That one was 1.6 to 1.8 times too high for five of nine films with much La or Zr, and only 0.4 to 0.6 of the four highest measured constants, those of Nb₂O₅, SrTa₂O₆, LaLuO₃ and a bismuth borate.", "electronic_dielectric_constant": 3.6, "static_dielectric_constant": 13.0, "mean_born_charges_e": {"Ge": 3.67, "Hf": 4.84, "O": -2.18, "Si": 3.64}}, "run_times": ["r²SCAN+rVV10 relaxation, perturbation theory with a field and Allen–Feldman sums in our DFT code (102 atoms): 765 s on 16 vCPUs (AMD EPYC)."]}